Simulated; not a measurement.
{"formula": "In0.367Ga0.633N", "space_group": "P6_3mc", "property": "random alloy", "of": {"alloy": "In1-xGaxN", "x": 0.633}, "method": {"name": "r²SCAN on a special quasirandom cell of 120 atoms, at 0 K and without the entropy of mixing; the gap is HSE06's without spin–orbit coupling, self-consistent on one k-point, plus what a dense mesh adds in the end members, and with degenerate band edges averaged", "program": "The DFT code, and icet 4.0 for the arrangement", "known_error": "In our tests on 14 alloys of tetrahedral semiconductors, the gap (with spin–orbit coupling, where that was calculated) was on average 0.2 eV narrower than the measured one (mostly at low temperature); and two nitrides' bowing was on average 0.4 eV too small."}, "notes": ["The distances are means over each shared site's 4 nearest atoms.", "The formation energy is relative to tetragonal In, α-Ga and N₂ molecules.", "Our list of phases has no other structure of this formula, so none was compared."], "structure": {"cell": {"a": 3.314, "c": 5.383}, "sites": [[{"In": 0.367, "Ga": 0.633}, "2b", "1/3", "2/3", 0], ["N", "2b", "1/3", "2/3", 0.3774]], "relaxed_in": "r²SCAN", "starting_structure": "one between the relaxed InN and GaN, both begun in the structure of InN, which is a measured one from the Crystallography Open Database"}, "values": {"band_gap_eV": 1.98, "band_gap_with_spin_orbit_eV": 1.98, "gap_type": "direct", "valence_top_at": "Γ", "conduction_bottom_at": "Γ", "bowing_at_this_x_eV": 1.29, "end_members_gaps_in_this_structure_eV": {"InN": 0.67, "GaN": 3.2}, "mixing_energy_meV_per_atom": 44.8, "interaction_parameter_eV_per_shared_site": 0.386, "formation_energy_eV_per_atom": -0.406, "density_g_per_cm3": 6.5, "volume_Å3_per_atom": 12.8, "volume_above_vegards_law_percent": -0.1, "mean_nearest_neighbour_distances_Å": {"In–N": 2.13, "Ga–N": 1.97}}, "ground_state": {"method": "r²SCAN", "program": "dft", "energy_above_hull_meV_per_atom": 45}, "notes_on_the_results": {"notes": ["The structure is the supercell's average, in InN's symmetry, and the atoms lie up to 0.27 Å from its sites. A learned potential took the relaxation's first steps, and DFT finished it."]}, "run_times": {"this_property": ["r²SCAN single point, 7 runs (4 atoms): from 2 s (600 k-points, light settings) to 6 s (196 k-points, spin-polarised) on 4 vCPUs, summing to 28 s.", "r²SCAN relaxation, 2 runs (4 atoms): 2 s (245 k-points, 3 steps) and 13 s (847 k-points, 4 steps) on 4 vCPUs.", "r²SCAN relaxation, 2 runs: 10 s (4 atoms, 4,332 k-points, 2 steps) and 14 min (120 atoms, 2×2×2 k-mesh, 4 steps) on 16 vCPUs (Intel Xeon).", "r²SCAN single point with band energies, 6 runs (4 atoms): from 1 s (245 k-points, bands at 3 k-points) to 9 s (847 k-points, bands at 300 k-points) on 4 vCPUs, summing to 19 s.", "r²SCAN single point with band energies (120 atoms, 1 k-point, bands at 1 k-point): 1.7 min on 16 vCPUs (Intel Xeon).", "The learned potential PET-MAD, relaxations of the shaken end members, with the choice of their supercell (120 atoms): 82 s on 4 vCPUs (AMD EPYC).", "HSE06 single point with band energies, 4 runs (4 atoms, bands at 1 k-point): from 10 s (320 k-points) to 13 s (30 k-points) on 16 vCPUs (AMD EPYC), summing to 47 s.", "icet and the learned potential PET-MAD, search for a special quasirandom structure, and its relaxation to start DFT from (120 atoms): 39 s on 4 vCPUs (Intel Xeon).", "r²SCAN+SOC single point with band energies, 2 runs (4 atoms, 30 k-points, bands at 1 k-point): 5 to 6 s each on 4 vCPUs (AMD EPYC).", "HSE06 single point with unfolded bands (120 atoms, 1 k-point, bands at 1 k-point): 16 min on 16 vCPUs (AMD EPYC).", "Together these used 9.0 vCPU-hours.", "Its runs, timed or not, include those on its pure end members."]}}